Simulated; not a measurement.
{"formula": "Ta4Nb3Mn", "space_group": "P4/mmm", "property": "Bader charges", "method": {"name": "r²SCAN, with Bader's analysis of the density", "program": "our DFT code", "known_error": "In our tests on over 100 crystals, our DFT code's and VASP's mean charges of an element differed by 0.01 e in the median, and by about 0.3 e at most, in perchlorates, where our DFT code's match a calculation with all the electrons."}, "notes": ["Sites are numbered by element in the order of the structure's list, and are given only where an element's atoms differ by 0.05 e or more.", "A Bader charge is not an oxidation state: in a salt it's usually smaller, and in an alloy it also counts how the atoms share the space.", "Our own script averages the atoms' charges, and gives any maximum of the density on a bond between two like atoms of a non-metal or metalloid to those atoms.", "Electrons between the atoms, as in an electride, count as an atom's unless the density has a maximum there.", "The values leave out spin–orbit coupling."], "values": {"mean_charges_e": {"Ta": 0.1, "Nb": 0.1, "Mn": -0.68}, "charges_of_unlike_sites_e": {"Ta1": -0.1, "Ta2": 0.29}, "mean_basin_volumes_Å3": {"Ta": 17.8, "Nb": 16.8, "Mn": 14.9}}, "structure": {"cell": {"a": 3.21, "c": 13.234}, "sites": [["Ta", "2g", 0, 0, 0.1303], ["Ta", "2g", 0, 0, 0.388], ["Nb", "1c", 0.5, 0.5, 0], ["Nb", "2h", 0.5, 0.5, 0.2564], ["Mn", "1d", 0.5, 0.5, 0.5]], "relaxed_in": "r²SCAN", "starting_structure": "a calculated one from the Alexandria database"}, "ground_state": {"method": "r²SCAN", "program": "our DFT code", "energy_above_hull_meV_per_atom": 58, "magnetic_order": "none"}, "run_times": {"this_property": ["Our DFT code, r²SCAN single point with Bader charges (8 atoms, 676 k-points): 27 s on 4 vCPUs (AMD EPYC)."]}}